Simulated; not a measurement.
{"formula": "UCoAl4", "space_group": "P-62m", "property": "magnetic ground state among collinear orders", "method": {"name": "r²SCAN", "program": "dft", "known_error": "On compounds of Ce, Yb and the actinides in our tests, it told rightly whether a magnet has a net moment or is an antiferromagnet in 29 of 41, and gave moments to 30 of 43 that have no magnetic order."}, "notes": ["The moments are spins alone, and a site's is that within a sphere whose radius is about 0.4 of its atom's shortest bond.", "A label such as Co1 counts that element's sites, in the structure's order.", "The values with spin–orbit coupling rest on a further run, with no atom moved and the spins started along c. All the others leave it out.", "r²SCAN puts the magnetic metals Cr, Fe and Co too low in energy beside many of their compounds, so one that has been made can seem unstable, most of all where that element is among its competing phases.", "A partly filled 5f shell has several states in r²SCAN, and a calculation can end in one that is up to 0.1 eV per atom above the lowest, with another gap and another ranking of the magnetic orders. In our tests, r²SCAN's volumes for metals with moments on uranium ran from 4% too small to 7% too large.", "The moments on uranium are the spins alone, without the orbital moment, which opposes the spin and is usually as large or larger. The real moments on uranium, and their order, may be quite different, and in many such metals they vanish.", "DFT can miss strong correlation in the 5f bands of uranium, so the real states at the Fermi level may be quite different.", "r²SCAN can give a metal moments that are too large, or that the real one lacks, and can choose the wrong order."], "caution": "Some of these results are doubtful; see the notes after them.", "values": {"magnetic_order": "antiferromagnetic", "kind_of_order_is_decided_in_this_method": true, "net_moment_μB_per_formula_unit": 0.0, "site_moments_μB": {"U": [2.04, -2.04], "Co1": [0.3, -0.3], "Co2": [0.71, -0.71]}, "with_spin_orbit": {"sizes_of_spin_moments_μB": {"U": 1.84, "Co": {"from": 0.29, "to": 0.65}}}, "without_it_on_the_same_k_points": {"sizes_of_spin_moments_μB": {"U": 2.03, "Co": {"from": 0.29, "to": 0.71}}}, "list_of_orders": [{"order": "the ground state's order (spins opposed in all of the U–U pairs at 4.10 Å and none at 4.80 Å)", "energy_meV_per_magnetic_atom": -14.6}, {"order": "parallel spins on U with Co2 opposed", "energy_meV_per_magnetic_atom": 0}, {"order": "spins opposed in none of the U–U pairs at 4.10 Å and 2/3 at 4.80 Å", "energy_meV_per_magnetic_atom": 10.2}, {"order": "no moments", "energy_meV_per_magnetic_atom": 347}]}, "structure": {"cell": {"a": 9.13, "c": 4.103}, "sites": [["U", "3f", 0.4062, 0, 0], ["Co", "1a", 0, 0, 0], ["Co", "2c", "1/3", "2/3", 0], ["Al", "3f", 0.7446, 0, 0], ["Al", "3g", 0.1663, 0, 0.5], ["Al", "6k", 0.1845, 0.7039, 0.5]], "relaxed_in": "r²SCAN", "starting_structure": "a measured one from the Crystallography Open Database"}, "ground_state": {"method": "r²SCAN", "program": "dft", "energy_above_hull_meV_per_atom": 25}, "notes_on_the_results": {"notes": ["By their coarse meshes of k-points, the list's energies can be several meV off.", "Spins are opposed in all of the Co2–U pairs at 2.77 Å.", "This is the lowest state found from 17 collinear starts. The list's distances and energies, per magnetic atom, are from rougher runs with fewer k-points, on the structure relaxed from parallel spins. With the full k-points, and relaxed only where that promised a gain, this state lies 15.2 meV per magnetic atom below the state whose large U spins are parallel. Relaxing this order promised next to no gain, so its structure is the one to which the parallel start relaxed. The list leaves out further states, from +20 up. The atoms that count as magnetic here are all of the U and 2/3 of the Co."]}}